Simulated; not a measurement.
{"formula": "CaSi2", "space_group": "P-3m1", "property": "optical response and colour of a metal", "method": {"name": "r²SCAN", "program": "dft", "known_error": "In our tests on 21 metals, its reflectance near 633 nm missed the measured one by 4 percentage points in the median, but by 19 to 28 in copper, TiN and AuAl₂, and in an earlier test by 38 in VN."}, "notes": ["The spectrum is that of independent particles, without local fields or spin–orbit coupling. The free electrons' damping isn't calculated, but taken as 0.1 eV. The transitions between bands are smeared by 0.1 eV, and their lifetimes, which would smooth peaks and dips, are left out.", "A reflectance is a flat surface's at normal incidence, and the colour is that of its mirror reflection in daylight. They and ε are means over polarisations. The film is free-standing and has that mean ε, and the sunlight is AM1.5G. The sphere is far smaller than the wavelength, and a value for a range is a mean over photon energy. The dip is the lowest clear local minimum from 390 to 750 nm, and its place is only rough.", "The lowest plasmon is taken as the first energy at which ε₁ rises through zero with an ε₂ under 2, or under 5 if that zero is sharp. The strongest peak of energy loss can lie far higher.", "The remaining notes are on the crystal's structure and ground state.", "A real form can lie above another if it is made at high pressure or temperature. DFT can also misrank two forms, as r²SCAN puts rutile above anatase, and hcp Co above bcc."], "values": {"unscreened_plasma_energy_of_free_electrons_eV": 2.99, "least_unscreened_plasma_energy_over_polarisations_eV": 2.41, "polarisation_of_plasmon_and_onset": "across c", "lowest_plasmon_eV": 0.74, "interband_onset_eV": 0.8, "width_of_clear_window_above_plasmon_eV": 0.07, "reflectance_percent": {"450 nm": 39, "550 nm": 46, "633 nm": 44, "650 nm": 44}, "permittivity_at_633_nm": {"ε1": 16, "ε2": 14}, "dip_in_reflectance": {"wavelength_nm": 460, "reflectance_percent": 39}, "interband_ε2": {"0.5 eV": 0.01, "0.75 eV": 0.75, "1 eV": 2.7, "1.25 eV": 4.8, "1.5 eV": 6.2, "2 eV": 15, "3 eV": 13, "5 eV": 8.4}, "colour_CIELAB": {"L*": 73, "a*": -3, "b*": 5, "C*": 6}, "sunlight_absorbed_by_an_opaque_piece_percent": 59, "daylight_through_a_10_nm_film_percent": 26, "width_of_hyperbolic_range_eV": 0.04, "absorption_of_a_small_sphere_in_water_um2_per_um3": {"400 to 700 nm": 8.8, "700 to 1350 nm": 2.3}, "mean_interband_ε2_from_800_to_2500_nm": 3.0}, "structure": {"cell": {"a": 3.882, "c": 4.921}, "sites": [["Ca", "1a", 0, 0, 0], ["Si", "2d", "1/3", "2/3", 0.4149]], "relaxed_in": "r²SCAN", "starting_structure": "a calculated one from the Materials Project"}, "ground_state": {"method": "r²SCAN", "program": "dft", "energy_above_hull_meV_per_atom": 20, "magnetic_order": "none"}, "notes_on_the_results": {"notes": ["The free electrons' plasma energy is 2.99 eV (3.2 across c and 2.4 along c). The plasmon is given for light polarised across c, where the crystal conducts best. With the transitions between bands, the lowest plasmon lies at 0.74 eV, where that polarisation's ε₁ rises through zero and ε₂, with the free electrons' part, is 3.1. With such a loss a zero counts only if its width is under a fifth of its energy, and this one's width is 0.11 eV, which depends on the assumed damping. By axis, the lowest plasmons are: 0.74 eV across c and 0.59 eV along c.", "Up to 8 eV, the mean ε₂ of the transitions between bands has local peaks of 17 at 2.3 eV and 28 at 3.5 eV. For light polarised across c, the ε₂ of the transitions between bands first reaches 1 at 0.80 eV. It stays under 1 from the plasmon up to 0.80 eV, which is a clear window of 0.07 eV, less than the transitions are smeared by.", "At 633 nm, depending on the polarisation, it reflects 42% across c and 48% along c, a contrast of 6 points.", "Between 0.5 and 5 eV, a small sphere of it in water absorbs with its most prominent peak at 0.69 eV, where its cross-section for each volume is 15 μm² per μm³ and ε is −3.1 + 3.4i for the polarisation that absorbs most. By 5 eV that cross-section has risen further, to 50. The sphere's plasmon needs ε₁ near −3.5 and a small ε₂.", "From 3.93 eV to 4.84 eV, ε₁ is negative for one polarisation and positive for another, and that is the widest of several such stretches. But to count as hyperbolic it has to be larger in size than ε₂ in both, and no such range is 0.05 eV wide. Within that stretch it comes nearest at 4.24 eV, where ε is −11 + 15i across c and 4.1 + 7.6i along c.", "The remaining notes are on the crystal's structure and ground state.", "The crystal lies 20 meV per atom above another structure of this formula, one from the Materials Project in space group R-3m."]}, "run_times": {"this_property": ["r²SCAN single point with independent-particle optics (3 atoms, 972 k-points, 24 empty bands): 3.2 min on 4 vCPUs (AMD EPYC)."]}}